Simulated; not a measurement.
{"formula": "ZrMnAu4", "space_group": "P4/mmm", "property": "plasma frequency and Fermi velocity", "method": {"name": "r²SCAN", "program": "The DFT code and BoltzTraP2 26.3.1", "known_error": "In our tests on 28 metals, its plasma frequencies missed the measured ones by 13% in the median and were mostly too high, most of all in the magnets Fe and FeSn, at 1.7 and 2.6 times the measured."}, "notes": ["BoltzTraP2 interpolated the bands from 440 irreducible k-points. The sums over the Fermi surface are at 300 K, without spin–orbit coupling. The plasma frequency is Drude's, unscreened. All electrons are taken to have one mean free path λ, which isn't calculated. Correlations that make electrons heavier are left out.", "These are the figures of the magnetic order that is given, and can change much with that order.", "The remaining notes are on the crystal's structure and ground state.", "r²SCAN can give a metal moments that are too large, or that the real one lacks, and can choose the wrong order."], "structure": {"cell": {"a": 3.493, "c": 8.799}, "sites": [["Zr", "1a", 0, 0, 0], ["Mn", "1d", 0.5, 0.5, 0.5], ["Au", "2g", 0, 0, 0.3418], ["Au", "2h", 0.5, 0.5, 0.1734]], "relaxed_in": "r²SCAN", "starting_structure": "a calculated one from the Open Quantum Materials Database"}, "values": {"plasma_frequency_eV": 4.33, "rms_fermi_velocity_1e5_m_per_s": 5.77, "resistivity_times_mean_free_path_1e-16_ohm_m2": 16.3, "lowest_plasma_frequency_eV": 4.2, "highest_plasma_frequency_eV": 4.4, "resistivity_times_mean_free_path_along_best_axis_1e-16_ohm_m2": 15.5, "resistivity_times_mean_free_path_along_worst_axis_1e-16_ohm_m2": 18.3, "spin_polarisation_of_current_percent": 47}, "ground_state": {"method": "r²SCAN", "program": "dft", "energy_above_hull_meV_per_atom": 31, "magnetic_order": "ferromagnetic"}, "notes_on_the_results": {"notes": ["The plasma frequency is 4.40 eV in the ab plane and 4.20 along c, with a root mean square of 4.33.", "The resistivity times λ is 15.5 × 10⁻¹⁶ Ω m² in the ab plane and 18.3 along c, with a harmonic mean of 16.3.", "The mean plasma frequency is 3.71 eV for the majority spin and 2.24 eV for the minority spin, which add in squares. In these sums the two spins have 0.20 and 0.18 states per eV and atom, with root-mean-square velocities of 6.80 and 4.33 × 10⁵ m/s. With one relaxation time, the current's spin polarisation is 47%, in favour of the majority spin."]}, "run_times": {"this_property": ["r²SCAN single point with band energies (6 atoms, 784 k-points, bands at 84 k-points, spin-polarised): 30 s on 4 vCPUs (AMD EPYC).", "r²SCAN single point with band energies, 4 runs (6 atoms, 784 k-points, spin-polarised): from 12 s (bands at 320 k-points) to 20 s (bands at 440 k-points) on 16 vCPUs (AMD EPYC), summing to 63 s.", "BoltzTraP2, band interpolation and Boltzmann transport, 3 runs (6 atoms, 8 bands): from 9 s (84 irreducible k-points) to 11 s (440 irreducible k-points) on 4 vCPUs (AMD EPYC), summing to 31 s.", "Together these used 21 vCPU-minutes."]}}